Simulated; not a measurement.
{"formula": "Sc2RhAs2", "space_group": "P6_3/mmc", "property": "orbital make-up of the electronic states", "method": {"name": "r²SCAN, with Löwdin's projections of the states", "program": "our DFT code", "known_error": "In our tests on 61 crystals, our DFT code and VASP agreed within 0.05 eV on a centre and 1 point on a share nine times in ten, but another choice of orbitals often changes a share by 10 to 60% of itself, and typically moves a centre by 0.1 eV, or by 0.3 for an early metal's d and 0.7 for a metal's p."}, "notes": ["Our DFT code projects the states on free atoms' orbitals, made orthogonal by Löwdin's method, and our own script averages over energy, so counts and shares are approximate.", "A shell's centre is the mean energy of the middle 80% of its filled states, over all its element's atoms, and its marks are the means around their 10% and 90% points. Its count includes its share of the bonds, so a formally empty shell has one too.", "Energies are from the Fermi level, and states are counted down to −12 eV, or −17 for Sc 3d, As 4s and As 4p. A shell may have gaps between its marks, so its centre is a mean and needn't be a level. Weight in a distant band can pull a mark far out, and the centre too.", "Densities of states are of both spins, and are converged to about 5%, except beside narrow peaks and in dips. Those at the Fermi level are averaged over about 0.1 eV, so beside a steep edge they take in its tail.", "The rest of the states lies in shells that aren't named, such as most elements' outer s, or in no orbital, as between the atoms. Most metals' empty p shells aren't projected on, so their neighbours' counts and shares take in part of that weight.", "The d shell of Sc is wide enough to take in part of the neighbours' states, so its weight in the filled states and at the Fermi level can be too high."], "values": {"filled_shells": {"Sc 3d": {"electrons_per_atom": 1.8, "centre_eV": -2.59, "lower_mark_eV": null, "upper_mark_eV": -0.5}, "Rh 4d": {"electrons_per_atom": 8.4, "centre_eV": -3.0, "lower_mark_eV": -5.2, "upper_mark_eV": -1.1}, "As 4s": {"electrons_per_atom": 1.6, "centre_eV": -11.62, "lower_mark_eV": -12.4, "upper_mark_eV": -9.0}, "As 4p": {"electrons_per_atom": 3.9, "centre_eV": -3.67, "lower_mark_eV": -5.7, "upper_mark_eV": -1.2}}, "states_at_the_fermi_level_per_eV_per_atom": 0.25, "mean_states_per_eV_per_atom_in_ranges_from_the_fermi_level": {"−1.5 to 0 eV": 0.47, "−0.3 to 0 eV": 0.27, "0 to 0.3 eV": 0.34, "0 to 1.5 eV": 0.47}, "shares_at_the_fermi_level_percent": {"Sc 3d": 44, "As 4p": 28, "Rh 4d": 21, "As 4s": 1, "the rest": 6}, "states_at_the_fermi_level_per_eV_per_atom_of_its_element": {"Sc 3d": 0.28, "Rh 4d": 0.27, "As 4s": 0.005, "As 4p": 0.18}}, "structure": {"cell": {"a": 4.214, "c": 11.844}, "sites": [["Sc", "4f", "1/3", "2/3", 0.6148], ["Rh", "2b", 0, 0, 0.25], ["As", "2a", 0, 0, 0], ["As", "2c", "1/3", "2/3", 0.25]], "relaxed_in": "r²SCAN", "starting_structure": "a calculated one from the Alexandria database"}, "ground_state": {"method": "r²SCAN", "program": "our DFT code", "energy_above_hull_meV_per_atom": 105, "magnetic_order": "none"}, "notes_on_the_results": {"notes": ["Part of Sc 3d lies far down, among the s bands, which pull its lower mark down to −7.3 eV, so that isn't given as a value.", "Within 1.5 eV of the Fermi level the density of states, per eV and atom and averaged over about 0.1 eV, is highest (0.85) at −0.70 eV. It stays above half of that from −1.03 to −0.48 eV. Within 1.5 eV of the Fermi level it is lowest (0.13) at +1.20 eV."]}, "run_times": {"this_property": ["Our DFT code, r²SCAN single point with density of states (10 atoms, 300 k-points, 1,944-point k-mesh for the density of states): 18 s on 16 vCPUs (AMD EPYC)."]}}